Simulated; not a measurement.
{"formula": "Cs2LiAmBr6", "space_group": "Fm-3m", "property": "refractive index and optical absorption", "method": {"name": "r²SCAN+rVV10 by independent particles, moved to HSE06's gap, without excitons, local fields, phonons or spin–orbit coupling", "program": "dft", "known_error": "We have no test on magnets, and in our tests on 54 other crystals with direct gaps over 1.2 eV, it missed the refractive index measured below the gap by 3% on average."}, "notes": ["Spin–orbit coupling, which is left out, splits a partly filled f shell, and may change the gap and this spectrum markedly.", "The onsets share the error of HSE06's gap. We have no test on such magnets, and in our tests on four magnetic dioxides of actinides HSE06 missed the measured gap by 0.3 eV on average.", "The remaining notes are on the crystal's structure and ground state.", "Nearly all the compounds of Am from which the hull is built are copies of like elements' compounds, so a missing competing phase is likelier than usual.", "A partly filled 5f shell has several states in r²SCAN, and a calculation can end in one that is up to 0.1 eV per atom above the lowest, with another gap and another ranking of the magnetic orders. In our tests against measurement, r²SCAN bound trivalent americium too weakly, by about 0.8 eV for each Am atom, and tetravalent by 0.4. So it can make americium divalent where it really isn't.", "The ground state's moments on americium are the spins alone, without the orbital moments that spin–orbit coupling brings. In trivalent americium, the usual kind, the orbital moment cancels the spin, so americium may really have no moment.", "r²SCAN puts the filled 5f levels of americium too high and the empty ones too low, so the real gap may be much wider than r²SCAN's, as it was by 1.5 to 2 eV in our tests of three dioxides.", "r²SCAN+rVV10 can choose the wrong magnetic order, or give one to a crystal that really has none."], "caution": "Some of these results are doubtful; see the notes after them.", "values": {"refractive_index_at_long_wavelengths": 1.78, "electronic_permittivity": 3.16, "refractive_index_at_589_nm": 1.83, "abbe_number": null, "onset_of_direct_absorption_at_1_per_μm_eV": 2.52, "onset_above_band_gap_eV": 0.09, "onset_of_direct_absorption_at_10_per_μm_eV": 2.69, "direct_absorption_at_589_nm_per_μm": 0, "efficiency_of_an_ideal_solar_cell_0.5_μm_thick_by_direct_absorption_percent": 7.9}, "structure": {"cell": {"a": 11.068}, "sites": [["Cs", "8c", 0.25, 0.25, 0.25], ["Li", "4a", 0, 0, 0], ["Am", "4b", 0.5, 0.5, 0.5], ["Br", "24e", 0.2438, 0, 0]], "relaxed_in": "r²SCAN+rVV10", "starting_structure": "a guess, made by putting other elements into another crystal's structure, with its cell estimated from like compounds, by learned potentials and a fit to DFT's volumes"}, "ground_state": {"method": "r²SCAN+rVV10", "program": "dft", "energy_above_hull_meV_per_atom": 0, "magnetic_order": "ferromagnetic", "kind_of_order_is_decided_in_this_method": false}, "notes_on_the_results": {"notes": ["Every transition is moved up by 2.00 eV, which makes the least direct gap 2.48 eV, as in HSE06. The band gap in HSE06 is 2.44 eV, and without phonons nothing is absorbed between the two.", "The transition across r²SCAN+rVV10's least direct gap, at L, is forbidden or nearly so: its Kane energy 2|p|²/m is under 0.01 eV. No transition at that point up to 3.0 eV higher has a mean Kane energy of 1 eV.", "The polarisations' onsets lie close together: their spread, from where one reaches 1 per μm to where all do, is 0.07 eV.", "Up to 9 eV, the mean ε₂, smoothed by 0.1 eV, has peaks of 0.76 at 2.7 eV, 0.36 at 4.2 eV, 1.5 at 7.0 eV and 3.7 at 8.4 eV.", "The mean index rises by 0.1493 from 656 to 486 nm, for an Abbe number of 5.6, which doesn't count, since the crystal absorbs at or near those wavelengths.", "Sunlight (AM1.5G) offers 7.0 mA/cm² above the band gap of 2.44 eV, of which a film 500 nm thick on a mirror, with no reflection at its front, absorbs 4.1. With only the radiative loss of a perfect absorber with that gap, a film's efficiency would be 7.9%. That is as uncertain as the absorption near the edge.", "The shift exceeds the gap that it corrects, so the strength of the absorption near the edge is uncertain. Where that absorption is strong, the index is uncertain too, even at long wavelengths. In a magnet one shift for all transitions is crude, and those within an ion's own shell, which colour many such crystals, are missing. Its magnetic order, with its orbitals, has less symmetry than the given structure, and so adds to any difference between polarisations. Domains, or warmth, would average that part out. With Am, spin–orbit coupling could lower the edge by anything from almost nothing to about 1.2 eV, and no value from this spectrum is corrected for that. If p, d or f levels of Am form a band edge, spin–orbit coupling mixes them, which can brighten a weak or forbidden transition, though not one that parity forbids. r²SCAN+rVV10 misplaces the f levels of Am, so the transitions from or to them are unreliable.", "The order of its spins splits polarisations that the given structure makes alike, so the spread of the onsets is unsure, and the birefringence may owe something to that order.", "The remaining notes are on the crystal's structure and ground state.", "The magnetic order is undecided, since the lowest states are too close to rank with confidence.", "A distortion to a lower symmetry strains the crystal by up to 1.0% and shifts atoms by up to 0.02 Å, which is averaged out in the structure that is given."]}, "run_times": {"this_property": ["HSE06 single point with band energies, 2 runs (10 atoms, 3×3×3 k-mesh, bands at 3 k-points, spin-polarised): 2.7 to 2.9 min each on 16 vCPUs (Intel Xeon).", "PBEsol+U single point, 2 runs (10 atoms, 2×2×2 k-mesh, spin-polarised): 5 s each on 4 vCPUs (AMD EPYC).", "PBEsol+U search for the lowest filling of the orbitals (10 atoms, 2×2×2 k-mesh, spin-polarised, light settings): 28 s on 4 vCPUs (Intel Xeon).", "r²SCAN+rVV10 single point with independent-particle optics, 2 runs (10 atoms, 5×5×5 k-mesh, spin-polarised): 45 s (1 k-point for the optics, 26 empty bands) and 4.8 min (71 empty bands, k·p interpolation between the k-points) on 16 vCPUs (Intel Xeon).", "Together these used 3.0 vCPU-hours."]}}